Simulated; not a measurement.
{"formula": "AgHgVO4", "space_group": "C2", "property": "surface energy and band edges", "of": {"face": "(0 1 0)", "terminations": ["2 O, with 2 O at 0.11 Å, 2 O at 0.51 Å, Hg at 0.60 Å, Ag2V2 (out of Ag2HgV2) at 0.77 Å and 2 O at 2.47 Å beneath it as cut", "Hg (out of Ag2HgV2), with 2 O at 1.07 Å beneath it as cut"]}, "method": {"name": "r²SCAN on a slab", "program": "dft"}, "notes": ["The cut isn't flat, but goes round some atoms.", "The slab's two sides differ, so its energy and stress are their means, and any pair of numbers is in the order of the terminations.", "The slab is bare and stoichiometric. A learned potential (PET-OMat) chose its cut.", "The values leave out spin–orbit coupling.", "The remaining notes are on the crystal's structure and ground state.", "A real form can lie above another if it is made at high pressure or temperature. DFT can also misrank two forms, as r²SCAN puts rutile above anatase, and hcp Co above bcc.", "r²SCAN puts Cu's and Ag's filled d levels too high, so such a compound's gap is typically 0.8 to 1.5 eV too narrow, and can close."], "caution": "Some of these results are doubtful; see the notes after them.", "structure": {"cell": {"a": 10.321, "b": 5.438, "c": 7.158, "beta": 98.43}, "sites": [["Ag", "4c", 0.1331, 0, 0.2173], ["Hg", "2a", 0, 0.5253, 0], ["Hg", "2b", 0, 0.4858, 0.5], ["V", "4c", 0.187, 0.9894, 0.7283], ["O", "4c", 0.1355, 0.1364, 0.5239], ["O", "4c", 0.117, 0.1157, 0.9029], ["O", "4c", 0.1379, 0.5419, 0.2328], ["O", "4c", 0.1434, 0.6827, 0.7146]], "relaxed_in": "r²SCAN", "starting_structure": "a measured one from the Crystallography Open Database", "slab": {"atoms": 84, "thickness_A": 16.3, "surface_cell": {"a": 7.16, "b": 10.32, "gamma": 81.6}}}, "values": {"mean_surface_energy_J_per_m2": null, "ionisation_energy_eV": null, "electron_affinity_eV": null}, "ground_state": {"method": "r²SCAN", "program": "dft", "energy_above_hull_meV_per_atom": 28, "magnetic_order": "none"}, "notes_on_the_results": {"notes": ["As cut, the slab has an electric field inside, from a polar cut or from charge that passes between its sides, and it wasn't relaxed. Another termination of this face needn't have one. Such a field tilts a slab's levels, and makes its energy depend on its thickness. So its figures are unreliable, and none is given as a value.", "The cut breaks 8.2 Hg–O (2.35 to 2.56 Å) and 5.5 Ag–O (2.49 Å) bonds per nm², besides 5.5 Hg–O (2.67 to 2.83 Å) and 2.7 Ag–O (2.95 Å) contacts, for the two new faces together.", "The remaining notes are on the crystal's structure and ground state.", "The crystal lies 28 meV per atom above another structure of this formula, one from our own calculations in space group P-1."], "on_the_method": {"known_error": "None applies, since it gives no value."}}, "run_times": {"this_property": ["The learned potential PET-OMat, first guess at the structure, which DFT may not use (14 atoms): 7 s on 4 vCPUs (AMD EPYC).", "The learned potential PET-OMat, screening and relaxations of candidate slabs, 4 runs (at most 128 atoms): from 3.1 min (1 face) to 20 min (15 faces) on 16 vCPUs (AMD EPYC), summing to 32 min.", "r²SCAN single point, 15 runs: from 14 s (14 atoms, 156 k-points) to 3.7 min (84 atoms, 48 k-points, cell with vacuum) on 16 vCPUs, summing to 14 min.", "r²SCAN single point, 4 runs: from 18 s (14 atoms, 64 k-points) to 41 s (28 atoms, 32 k-points) on 4 vCPUs (AMD EPYC), summing to 1.7 min.", "r²SCAN relaxation in a fixed cell, 6 runs (cell with vacuum): from 33 s (56 atoms, 6 k-points, 8 steps) to 2.3 min (84 atoms, 12 k-points, 9 steps) on 16 vCPUs, summing to 7.8 min.", "r²SCAN single point with band energies, 3 runs (84 atoms, cell with vacuum): from 1.7 min (12 k-points, bands at 17 k-points) to 1.8 min (8 k-points, bands at 18 k-points) on 16 vCPUs (AMD EPYC), summing to 5.2 min.", "r²SCAN single point with band energies, 2 runs (14 atoms, bands at 1 k-point): 12 s (36 k-points) and 15 s (50 k-points) on 4 vCPUs (AMD EPYC).", "HSE06 single point with band energies (14 atoms, 50 k-points, bands at 3 k-points): 27 s on 16 vCPUs (AMD EPYC).", "HSE06 single point, 2 runs (56 atoms, 6 k-points, cell with vacuum): 2.7 to 3.2 min each on 16 vCPUs (AMD EPYC).", "Together these used 18 vCPU-hours.", "These runs were for 5 cuts of its faces together."]}}